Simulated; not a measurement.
{"formula": "TlCu2TaS4", "space_group": "Ama2", "property": "relaxed structure and formation energy", "method": {"name": "r²SCAN", "program": "our DFT code", "known_error": "On compounds other than oxides and halides in our tests, it missed measured formation enthalpies by 0.06 eV per atom and volumes by 1.6% on average. Its competing phases and elements may have used any of our builds. Put on one zero, their energies agreed within 0.13 meV per atom in nine of ten, but about one magnetic run in fifty ended in another state."}, "notes": ["A learned potential took the relaxation's first steps, and DFT finished it. No distortion of lower symmetry was looked for, except any that an order of spins or orbitals brings, so the crystal may be unstable against one.", "The values with spin–orbit coupling rest on a further run, with no atom moved. All the others leave it out. In our tests on six compounds, our DFT code and VASP differed by 0.01 eV per atom on average in the coupling's effect on the formation energy.", "The hull is built from a list of measured and predicted phases of these elements, in the same method. Most of those were relaxed by a learned potential and then loosely by DFT, which in a few left the potential's cell as it was.", "In our tests the cohesive energies of 22 transition metals missed by 0.4 eV per atom on average, and a compound carries its elements' errors in proportion.", "Without spin–orbit coupling, which lowers free atoms of Tl, Pb, Bi and Po, the cohesive energy is too high.", "A label such as Cu1 counts that element's sites, in the structure's order.", "The formation energy is relative to hcp Tl, fcc Cu, bcc Ta and orthorhombic S₈.", "Our list of phases has no other structure of this formula, so none was compared.", "r²SCAN puts Cu's and Ag's filled d levels too high, so such a compound's gap is typically 0.6 to 1.1 eV too narrow, and can close.", "With spin–orbit coupling a gap in r²SCAN is usually too narrow, so it needn't be nearer the real one than the gap without."], "structure": {"cell": {"a": 7.418, "b": 18.394, "c": 5.521}, "sites": [["Tl", "4b", 0.25, 0.1815, 0], ["Cu", "4a", 0, 0, 0.2265], ["Cu", "4b", 0.25, 0.394, 0.2084], ["Ta", "4b", 0.25, 0.3885, 0.7079], ["S", "4b", 0.25, 0.2909, 0.4539], ["S", "4b", 0.25, 0.493, 0.4715], ["S", "8c", 0, 0.106, 0.4525]], "relaxed_in": "r²SCAN", "before_relaxation": {"source": "a measured one from the Crystallography Open Database", "space_group": "Ama2", "cell": {"a": 7.387, "b": 18.092, "c": 5.523}, "sites": [["Tl", "4b", 0.25, 0.1818, 0], ["Cu", "4a", 0, 0, 0.276], ["Cu", "4b", 0.25, 0.3914, 0.243], ["Ta", "4b", 0.25, 0.3866, 0.741], ["S", "4b", 0.25, 0.294, 0.494], ["S", "4b", 0.25, 0.496, 0.507], ["S", "8c", 0.0018, 0.11, 0.494]]}}, "values": {"formation_energy_eV_per_atom": -0.763, "energy_above_hull_meV_per_atom": 0, "cohesive_energy_eV_per_atom": 4.47, "band_gap_eV": 1.99, "gap_is_direct": false, "least_direct_gap_eV": 2.03, "density_g_per_cm3": 5.65, "volume_Å3_per_atom": 23.54, "magnetic_order": "none", "formation_energy_with_spin_orbit_eV_per_atom": -0.739, "band_gap_with_spin_orbit_eV": 1.72, "least_direct_gap_with_spin_orbit_eV": 1.72, "dimensions_of_bonding": 3, "is_polar": true, "nearest_neighbours_Å": {"Ta–S": 2.28, "Cu–S": 2.32, "Tl–S": 3.21}, "neighbours": {"Tl": "9 S at 3.21 to 3.81 Å [2 more S at 4.33 Å]", "Cu1 and Cu2": "4 S at 2.32 to 2.33 Å and 2 Ta at 2.76 to 2.77 Å [CuS₄ tetrahedron, angles 105 to 115°]", "Ta": "4 S (1 at 2.28, 2 at 2.30 and 1 at 2.32 Å) and 4 Cu (2 at 2.76 and 2 at 2.77 Å) [TaS₄ tetrahedron, angles 107 to 113°]", "S1": "1 Ta at 2.28 Å, 1 Cu at 2.33 Å (Ta–S–Cu 74°) and 4 Tl (1 at 3.21, 1 at 3.63 and 2 at 3.75 Å)", "S2": "1 Ta at 2.32 Å, 3 Cu at 2.33 Å and 1 Tl at 3.47 Å", "S3": "1 Ta at 2.30 Å, 2 Cu at 2.32 and 2.33 Å and 2 Tl at 3.41 and 3.81 Å"}, "shortest_distances_of_other_pairs_Å": {"Cu–Cu": 3.71}, "lowest_mixture_of_other_formulas": [{"formula": "Tl3Cu3Ta2S8", "space_group": "C2", "share_of_atoms": 0.667, "formation_energy_eV_per_atom": -0.785, "structure_is_from": "the Materials Project"}, {"formula": "Cu3TaS4", "space_group": "P-43m", "share_of_atoms": 0.333, "formation_energy_eV_per_atom": -0.722, "structure_is_from": "the Materials Project"}], "energy_above_that_mixture_meV_per_atom": 0}, "measured": ["Measured at an unlisted temperature: a = 7.387 Å, b = 18.092 Å and c = 5.523 Å (Wacker et al., Zeitschrift für Kristallographie - New Crystal Structures 212, 94, 1997; COD 8104058). The relaxed volume is 2.1% larger. In the measured cell, the relaxed fractional coordinates put every atom within 0.19 Å of its measured place.", "Measured: volume 23.07 Å³/atom (diffraction)."], "notes_on_the_results": {"notes": ["Through its 9 S, Tl shares faces with 2 Tl, edges with 4 Tl, 4 Cu and 2 Ta, and corners with 2 Tl, 7 Cu and 5 Ta. Through its 4 S, Cu1 shares edges with 2 Tl and 2 Ta, and corners with 2 Tl and 6 Cu (Cu–S–Cu 105 to 115°). Through its 4 S, Cu2 shares edges with 2 Tl and 2 Ta, and corners with 5 Tl and 4 Cu (Cu–S–Cu 109 to 115°). Through its 4 S, Ta shares edges with 2 Tl and 4 Cu, and corners with 5 Tl.", "The relaxed crystal is itself among the listed phases, one from the Materials Project, and the Materials Project or the COD lists a sample in its space group.", "No moments survive from a start with parallel spins.", "The band gap is indirect, from the zone-boundary point k = (0, 1, 0) to the zone-boundary point k = (0, 0.5, 0.5). The least direct gap lies at the zone-boundary point k = (0, 0.5, 0.5). Here k is in the reciprocal axes of the conventional cell."]}, "run_times": {"relaxation_and_ground_state": ["Our DFT code, r²SCAN single point, 2 runs (16 atoms, 24 k-points): 17 s and 26 s (spin-polarised) on 4 vCPUs (AMD EPYC).", "Our DFT code, r²SCAN relaxation (16 atoms, 24 k-points, 8 steps): 47 s on 4 vCPUs (AMD EPYC).", "Our DFT code, r²SCAN relaxation (16 atoms, 135 k-points, 2 steps): 15 s on 16 vCPUs (AMD EPYC).", "Our DFT code, r²SCAN single point with band energies (16 atoms, 24 k-points, bands at 50 k-points): 15 s on 16 vCPUs (AMD EPYC).", "Our DFT code, r²SCAN single point with band energies, 2 runs (16 atoms, 24 k-points): 26 s (bands at 14 k-points) and 31 s (bands at 32 k-points) on 4 vCPUs (AMD EPYC).", "Our DFT code, r²SCAN+SOC single point with band energies, 2 runs (16 atoms, 24 k-points): 29 s (bands at 11 k-points) and 33 s (with a search for the band edges over many further k-points) on 16 vCPUs (AMD EPYC).", "Together these used 34 vCPU-minutes."]}}